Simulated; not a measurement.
{"step": "Rh(EtCp)(chd)* → Rh(chd)* + (EtCp)*", "abbreviations": {"EtCp": "ethylcyclopentadienyl, C7H9", "chd": "1,3-cyclohexadiene, C6H8"}, "face": "Rh(111)", "about": "Part of a network of reactions for the thermal atomic layer deposition of Rh on itself. The slab was cut from the crystal at rev-vdW-DF2's lattice (a = 3.811 Å), and is 6.6 Å thick, with its lowest 50% of atoms held. In rev-vdW-DF2's tests of this slab with Cl, CO and an adatom, a finer k-mesh than the energies' moved an energy of adsorption by up to 0.01 eV (0.6%), a wider cell (where the site was the same) by 0.04 eV (2.1%), and more held layers by 0.06 eV (3.0%), where the percentages are of those energies' mean size. The clean slab has no moment in rev-vdW-DF2, but r²SCAN+rVV10 has a magnetic state that is 3 meV an atom lower, which isn't used.", "method": "Plane-wave PAW DFT in our DFT code. rev-vdW-DF2 made the structures and vibrations, from starts that learned potentials proposed, and r²SCAN+rVV10, optB88-vdW and RPBE are single points on those structures. optB88-vdW is close kin to rev-vdW-DF2, so their agreement shows little, and RPBE has no dispersion, so it binds large fragments too weakly. A star marks what is adsorbed. Each fragment is alone in its cell on a clean face, where a film that grows is crowded and rough. Energies are electronic, with no zero-point energy unless they say so. The slab is Rh100, with its lowest 50 atoms held, in a cell of 1.57 nm² by 27.5 Å, with a dipole correction. Its k-mesh is 2×2 shifted for structures and 3×3 for energies, which are extrapolated from a Gaussian smearing of 0.2 eV. Each energy had a search for lower electronic states. rev-vdW-DF2's also tested for a magnet, and the other methods have spin only where it found one. Wavenumbers are with the slab held still, so by the reduced mass the stretch of a bond to one of its atoms is too low, by up to about half where that atom is much the lighter. Reactants and products are each at their lowest found, and apart, from runs that aren't among those timed here. For a metal complex that any cycle doses, a whole silane, H2, O2, O3 and N2O, that is only among the forms in which it lands from the gas. Free molecules and solids were relaxed in rev-vdW-DF2 too, in cells and meshes of their own, and each method has one cutoff for them and the slab. Atoms count as bonded within 1.22 times the sum of their covalent radii plus 0.1 Å, and hollows of different stacking aren't told apart.", "search": "The learned potential PET-MAD began 64 scans, and refined the lowest, which it also tried at 24 other places. Another learned potential climbed from 32 copies of the lowest tops. DFT tried 4 of the lowest paths, and a lower one may exist. Moves between sites and conformers are taken to be faster than the step. One calculator jumped between all these structures, which is the likely cause of any warning on its trajectory's energy.", "known_errors": ["Against 15 barriers of small molecules on Ru, Rh, Ir and NiAl, derived from measurements (three are those of functionals that match molecular beams, one of them RPBE), the mean absolute error was 0.41 eV (46% of the mean size) in rev-vdW-DF2, 0.50 (55%) in r²SCAN+rVV10, 0.35 (39%) in optB88-vdW and 0.16 (18%) in RPBE. On average rev-vdW-DF2 put the 7 from the gas 0.56 eV (77%) too low, the 5 splittings on the surface 0.29 eV (31%) too low and the 3 recombinations 0.28 eV (22%) too high. In rev-vdW-DF2, 29 differences between them of over 0.2 eV (0.87 on average) were 58% off, and 86% had the right sign. So rev-vdW-DF2 missed our pass mark (0.2 eV and 25%, with differences under 50% off and 85% right in sign). RPBE met it. Trends between faces are barely tested. No measured case had a halogen, a precursor or a large ligand, or was on Mo or a silicide.", "In all 26 whole reactions that were checked against tabulated enthalpies (of metal halides, carbonyls and RuO₄), all four methods put the way from the gaseous precursor to the film too far uphill, by a mean 1.6 to 1.9 eV a molecule (47% to 57% of the mean size). Their spread doesn't show this error, and how it's shared among the steps is unknown.", "A random 162 steps were searched again on PET-MAD alone, about three times as hard and from another seed. In rev-vdW-DF2 its top was over 0.1 eV lower (about 14% of a typical barrier) in 24, and that much higher in 11. Only 10 of the lower ones were converged saddles that lead to the products, and those were at most 0.5 eV lower.", "As a test of the program alone, VASP made r²SCAN+rVV10 single points on the same structures for 1099 steps of smaller fragments without spin. Its barriers differed from our DFT code's by a mean 0.004 eV (0.6% of their mean size), and by at most 0.03."], "outcome": "On the lowest proposed path DFT couldn't converge this step's saddle, so the barrier is only an estimate, which may be too high or too low. The top is no stationary point: DFT relaxed it with its reacting coordinates held where PET-MAD's path was highest, and with springs on any other bond within the adsorbate that was about to part. ", "reaction_energy_eV": {"rev-vdW-DF2": -2.06, "r²SCAN+rVV10": -2.21, "optB88-vdW": -2.06, "RPBE": -1.63, "range": "0.58 eV, 29% of their mean size (0.15 eV without RPBE)", "signs": "agree"}, "in_rev-vdW-DF2": {"apart": {"Rh(EtCp)(chd)*": "C to 1 Rh (×4)", "Rh(chd)*": "Rh to 3 Rh", "(EtCp)*": "C to 1 Rh (×5)"}, "at_the_top": {"bonds_to_the_slab_Å": {"C9–Rh(s)": [2.13], "C10–Rh(s)": [2.21], "C12–Rh(s)": [2.12], "C14–Rh(s)": [2.17], "C16–Rh(s)": [2.22]}, "own_bonds_Å": {"C2–C6": 1.52, "C6–C9": 1.52, "Rh1–C10": 2.37, "C9–C10": 1.49, "Rh1–C12": 2.23, "C10–C12": 1.47, "Rh1–H13": 2.01, "C12–C14": 1.48, "C9–C16": 1.49, "C14–C16": 1.44, "Rh1–C18": 2.1, "Rh1–C20": 2.09, "C18–C20": 1.44, "Rh1–C22": 2.14, "C20–C22": 1.43, "C22–C24": 1.51, "C24–C27": 1.54, "Rh1–C30": 2.16, "C18–C30": 1.42, "C27–C30": 1.51}, "bader_charge_e": 0.12, "bader_charges_e": {"Rh1": 0.37, "C2": 0.02, "C6": 0.06, "C9": -0.05, "C10": -0.22, "C12": -0.23, "C14": -0.08, "C16": -0.09, "C18": -0.08, "C20": -0.08, "C22": -0.05, "C24": 0.04, "C27": 0.04, "C30": -0.05}, "work_function_eV": {"clean": 5.42, "with_it": 3.81}, "d_band_centre_of_the_bonded_atoms_when_clean_eV": -1.77, "largest_move_of_a_slab_atom_Å": 0.19, "wavenumbers_cm-1": "21 28 44 54 70 73 80 93 101 124 157 162 213 226 260 302 337 349 362 404 434 441 507 522 553 573 579 645 670 698 746 756 756 773 802 806 817 842 867 869 886 896 921 938 954 974 984 995 1003 1031 1039 1052 1095 1103 1124 1153 1159 1192 1208 1237 1243 1260 1294 1300 1313 1325 1328 1342 1389 1391 1394 1397 1412 1423 1429 1448 2626 2800 2843 2846 2853 2890 2906 2919 2921 2966 3009 3034 3041 3077 3081 3089 3093", "structure_Å": "Rh1 0.00 0.00 3.87; C2 3.20 4.24 3.23; H3 3.06 4.99 4.02; H4 3.35 4.80 2.28; H5 4.14 3.70 3.43; C6 1.99 3.32 3.14; H7 1.09 3.91 2.89; H8 1.81 2.88 4.14; C9 2.09 2.16 2.16; C10 0.90 1.27 2.08; H11 -0.13 1.66 2.22; C12 1.34 -0.13 2.09; H13 0.72 -1.06 2.32; C14 2.82 -0.13 2.20; H15 3.37 -0.96 2.63; C16 3.25 1.24 2.20; H17 4.22 1.56 2.61; C18 -0.90 -0.96 5.50; H19 -0.27 -1.41 6.27; C20 -1.20 0.45 5.53; H21 -0.81 1.09 6.31; C22 -1.86 0.95 4.37; H23 -1.89 2.04 4.24; C24 -2.92 0.16 3.64; H25 -2.99 0.53 2.60; H26 -3.90 0.38 4.10; C27 -2.61 -1.35 3.64; H28 -3.41 -1.93 4.14; H29 -2.57 -1.72 2.60; C30 -1.31 -1.65 4.33; H31 -0.89 -2.65 4.16; Rh(s) 2.15 2.69 0.10; Rh(s) 0.77 0.30 0.09; Rh(s) 3.51 0.32 0.19"}}, "notes": ["Rh(EtCp)(chd)* is taken as it lands from the gas, with no full bond from its Rh to the slab. A form with one may be much lower, and may be the one in which it lands on another face.", "Whatever has over nine atoms other than H is in a wider cell than the rest. Each energy is taken against its own cell's clean slab.", "In RPBE the reactant lies above the free molecule at this structure, so that method's rates here mean little."], "run_times": ["a search for a fragment's poses with the learned potential PET-MAD (131 atoms): 1,600 s on 16 vCPUs (AMD EPYC).", "a search for a step's saddles with the learned potential PET-MAD (131 atoms): 7,043 s on 16 vCPUs (Intel Xeon).", "rev-vdW-DF2 search for a saddle and its ends in our DFT code, with the learned potential PET-MAD choosing the steps, 2 runs (131 atoms): 501 to 7,078 s each on 16 vCPUs (AMD EPYC).", "rev-vdW-DF2 relaxation of a slab in our DFT code (100 atoms): 59 s on 16 vCPUs (AMD EPYC).", "rev-vdW-DF2 single point on a slab in our DFT code, with a search for lower electronic states, 3 runs (100 to 131 atoms): 39 to 1,035 s each on 16 vCPUs (AMD EPYC).", "r²SCAN+rVV10 single point on a slab in our DFT code, with a search for lower electronic states, 2 runs (100 to 131 atoms): 298 to 1,082 s each on 16 vCPUs (AMD EPYC, Intel Xeon).", "optB88-vdW single point on a slab in our DFT code, with a search for lower electronic states, 2 runs (100 to 131 atoms): 86 to 148 s each on 16 vCPUs (AMD EPYC).", "RPBE single point on a slab in our DFT code, with a search for lower electronic states, 2 runs (100 to 131 atoms): 68 to 130 s each on 16 vCPUs (AMD EPYC).", "searches for saddles and their ends with a learned potential, and not DFT (131 atoms): 37 s on one shared H100.", "rev-vdW-DF2 force constants of an adsorbate by finite differences in our DFT code, 6 runs (131 atoms): 1,151 to 3,102 s each on 16 vCPUs (AMD EPYC, Intel Xeon)."]}